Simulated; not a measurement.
{"formula": "CoRuS4", "space_group": "P2_1/c", "property": "Bader charges", "method": {"name": "r²SCAN, with Bader's analysis of the density", "program": "our DFT code", "known_error": "In our tests on over 100 crystals, our DFT code's and VASP's mean charges of an element differed by 0.01 e in the median, and by about 0.3 e at most, in perchlorates, where our DFT code's match a calculation with all the electrons."}, "notes": ["A Bader charge is not an oxidation state: in a salt it's usually smaller, and in an alloy it also counts how the atoms share the space.", "Our own script averages the atoms' charges, and gives any maximum of the density on a bond between two like atoms of a non-metal or metalloid to those atoms.", "Electrons between the atoms, as in an electride, count as an atom's unless the density has a maximum there.", "The remaining notes are on the crystal's structure and ground state.", "Without a U, r²SCAN can turn an insulating sulfide or selenide with moments into a metal, as r²SCAN did GaV₄S₈ in our tests, though most such metals had no gap in HSE06 either.", "r²SCAN can give a metal moments that are too large, or that the real one lacks, and can choose the wrong order."], "structure": {"cell": {"a": 5.559, "b": 5.601, "c": 5.617, "beta": 90.64}, "sites": [["Co", "2a", 0, 0, 0], ["Ru", "2d", 0.5, 0, 0.5], ["S", "4e", 0.1077, 0.1111, 0.6082], ["S", "4e", 0.3866, 0.6097, 0.6098]], "relaxed_in": "r²SCAN", "starting_structure": "a calculated one from the Materials Project"}, "values": {"mean_charges_e": {"Co": 0.74, "Ru": 0.68, "S": -0.35}, "mean_basin_volumes_Å3": {"Co": 10.0, "Ru": 13.6, "S": 16.0}}, "ground_state": {"method": "r²SCAN", "program": "our DFT code", "energy_above_hull_meV_per_atom": 15, "magnetic_order": "ferromagnetic"}, "run_times": {"this_property": ["Our DFT code, r²SCAN single point with Bader charges (12 atoms, 560 k-points, spin-polarised): 66 s on 16 vCPUs (AMD EPYC)."]}}